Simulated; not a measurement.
{"material": "amorphous Si₅₈Al₂₄Sr₁₁B₇ oxide", "nominal_atomic_percent": {"Al": 8.78, "B": 2.56, "O": 63.44, "Si": 21.21, "Sr": 4.02}, "how_its_cells_were_made": "The learned potential PET-MAD-S 1.6 cooled 6 melts of about 99 atoms (starting temperature 4100 to 4400 K) at 110 to 120 K/ps, with its pressure corrected to DFT's, to 45% of their starting temperature, and then to 300 K in a few ps. VASP, in r²SCAN+rVV10 without spin, then relaxed each glass's atoms and volume at 0 K. Springs kept the hot anions from pairing. So fast a quench leaves more disorder than a real glass has, and the composition may really crystallise or unmix.", "cells": 6, "density": {"method": "The volume that VASP's r²SCAN+rVV10 gave after the learned potential's quench.", "known_error": "It was 4% from the measured density (root mean square) in 45 oxide glasses and dense films.", "g_per_cm3": 2.61}, "thermal_conductivity": {"method": "Calculated by the harmonic theory of Allen and Feldman, in r²SCAN+rVV10 without spin, by our plane-wave PAW DFT code. That relaxed each cell's atoms again at its volume, to 0.003 eV/Å, and found its force constants by perturbation theory, at 500 eV and Γ. They were interpolated to 4×4×4 wavevectors, with the long-ranged forces of the Born charges. A mode's diffusivity sums its couplings to the others by the heat flux, and we gave that sum's delta function a Gaussian's standard deviation of 1.4 to 1.5 meV, which is four spacings of the lower half of the modes. The modes have Bose–Einstein statistics, and the structure is frozen at every temperature. Anharmonicity, the long free paths of sound waves, any electrons' heat and a film's interfaces are left out.", "known_error": "It usually reads low, and it failed its check on films. For about 55 bulk oxide glasses at room temperature, it gave a median 0.8 of the measured value, and 0.65 to 1.1 for eight in ten. About a quarter of those were measured as diffusivities, which we multiplied by our own heat capacities. For 19 oxide and nitride films the median was 0.8 too, but that range was 0.5 to 1.6, and it predicted the changes between one laboratory's films no better than assuming none. In–Zn and In–Ga–Zn oxides read 0.45 to 0.75, and no oxide of Hf or Zr could be checked. Other temperatures are nearly unchecked, and the cold values can be much lower still, as Si₃N₄'s was at 100 K.", "numerical_tests": "In tests on three to fourteen oxide cells each, other k-points, a higher cutoff or HSE06 moved the value at 300 K by under 2%. Twice the atoms moved Al₂O₃'s by 2%, and SiO₂'s by −1 ± 8%. VASP's force constants, with our own sum, agreed within 3% in two cells.", "at_300_k_w_per_m_k": 0.824, "its_standard_error_over_the_cells": 0.02, "by_cell_at_300_k_w_per_m_k": {"1": 0.798, "2": 0.874, "3": 0.877, "4": 0.828, "5": 0.779, "6": 0.79}, "thermal_diffusivity_at_300_k_mm2_per_s": 0.456, "by_temperature_w_per_m_k": {"100 K": 0.414, "150 K": 0.573, "200 K": 0.685, "250 K": 0.765, "300 K": 0.824, "400 K": 0.905, "500 K": 0.955, "600 K": 0.987}}, "minimum_thermal_conductivity": {"method": "Cahill and Pohl's formula, for comparison, with the speeds of sound from Voigt's averages of VASP's r²SCAN+rVV10 elastic constants. For those a learned potential proposed how the ions follow a strain.", "known_error": "For about 75 oxides and nitrides, the value at 300 K was a median 1.0 times the measured one, and 0.7 to 1.6 for eight in ten. Such cells' Young's moduli average about a fifth under the measured ones, so the speeds are probably a tenth low.", "longitudinal_and_transverse_speeds_km_per_s": [5.39, 3.19], "at_300_k_w_per_m_k": 0.99, "at_high_temperature_w_per_m_k": 1.1}, "thermodynamics": {"method": "Our harmonic sums over the same r²SCAN+rVV10 modes of our DFT code, at constant volume.", "known_error": "They weren't checked against measurements. They leave out anharmonicity, expansion, the glass transition and the configurational entropy.", "heat_capacity_j_per_g_k": {"100 K": 0.261, "150 K": 0.399, "200 K": 0.514, "250 K": 0.611, "300 K": 0.691, "400 K": 0.812, "500 K": 0.893, "600 K": 0.948}, "vibrational_entropy_at_300_k_j_per_k_and_mole_of_atoms": 15.3, "zero_point_energy_mev_per_atom": 98.7}, "vibrations": {"method": "Our sums over the same harmonic r²SCAN+rVV10 modes and Allen–Feldman diffusivities of our DFT code, with the cells pooled. A participation ratio is 1 where all atoms share a mode's energy equally.", "known_error": "They weren't checked against measurements. In four cells of various glasses, VASP's wavenumbers agreed within about 5 cm⁻¹ (root mean square). So small a cell describes the lowest band poorly, and overstates a localised mode's participation ratio.", "columns": ["per cent of the modes", "their mean diffusivity in mm²/s", "per cent of the conductivity at 300 K", "their mean participation ratio at Γ", "per cent of the infrared intensity at Γ, by the Born charges of every cell"], "by_wavenumber_per_cm": {"0 to 100": [7.4, 0.721, 18.8, 0.25, 0.6], "100 to 200": [12.8, 0.621, 27.1, 0.43, 1.1], "200 to 300": [12.1, 0.53, 20.3, 0.47, 1.7], "300 to 400": [12.5, 0.42, 14.8, 0.46, 4.4], "400 to 500": [11.1, 0.313, 8.6, 0.43, 9.6], "500 to 600": [6.1, 0.274, 3.4, 0.37, 4.5], "600 to 700": [6.6, 0.254, 2.8, 0.29, 5.5], "700 to 800": [7.2, 0.205, 2.0, 0.28, 6.4], "800 to 900": [4.1, 0.096, 0.4, 0.15, 6.8], "900 to 1000": [5.1, 0.108, 0.4, 0.13, 17.0], "1000 to 1100": [7.3, 0.176, 0.8, 0.16, 22.8], "1100 to 1200": [5.4, 0.227, 0.6, 0.14, 12.2], "1200 to 1300": [1.2, 0.138, 0.1, 0.05, 2.4], "1300 to 1400": [0.4, 0.044, 0.0, 0.02, 1.7], "1400 to 1500": [0.4, 0.051, 0.0, 0.02, 2.0], "1500 to 1600": [0.3, 0.051, 0.0, 0.02, 1.1]}}, "dielectric_response": {"method": "Perturbation theory in r²SCAN+rVV10 by our DFT code, on a shifted 2×2×2 mesh, with the ions' part from the harmonic modes at Γ. One soft mode can dominate that part in a cell, so these are medians over every cell.", "known_error": "These weren't themselves checked against measurements. In 356 oxide cells both constants were a median 2% above those of a method in VASP, whose static constant erred by about 25% against measured oxides. That one was 1.6 to 1.8 times too high for five of nine films with much La or Zr, and only 0.4 to 0.6 of the four highest measured constants, those of Nb₂O₅, SrTa₂O₆, LaLuO₃ and a bismuth borate.", "electronic_dielectric_constant": 2.34, "static_dielectric_constant": 5.99, "mean_born_charges_e": {"Al": 2.66, "B": 2.06, "O": -1.65, "Si": 3.15, "Sr": 2.43}}, "run_times": ["r²SCAN+rVV10 relaxation, perturbation theory with a field and Allen–Feldman sums in our DFT code, 6 runs (96 to 101 atoms): 390 to 503 s each on 16 vCPUs (AMD EPYC)."]}